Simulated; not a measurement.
{"formula": "Rb2Mn3O4", "space_group": "C2/c", "property": "magnetocrystalline anisotropy and orbital moments", "method": {"name": "r²SCAN with spin–orbit coupling, in the projected form, by second variation, without the spins' canting", "program": "dft", "known_error": "On insulators with first-row d³ or high-spin d⁵ ions in our tests, it missed the measured anisotropy by up to 0.35 meV per magnetic atom. On eight of those in the DFT code, second variation missed by up to 0.13 meV, which was half of that crystal's measured value, and gave the wrong sign for one with a tiny anisotropy. r²SCAN has no unique form for spins that can tilt. On 60 random magnets with small cells, in the DFT code but with older PAW data and coarser k-meshes, the spin–orbit part in its multicollinear form, which we trust less, differed from the projected form's by a median of 21%, and had the other sign for 6."}, "notes": ["These values belong to the calculated collinear order, which may well not be the real one, and another order would have others.", "The anisotropy is for 0 K, and includes the dipolar energy. We haven't tested the orbital moments against measurements.", "The remaining notes are on the crystal's structure and ground state.", "In our tests on oxides of divalent Mn or Ni, the gap in r²SCAN with a U was mostly too narrow, by up to 1.8 eV.", "r²SCAN+U can choose the wrong magnetic order, or give one to a crystal that really has none."], "caution": "Some of these results are doubtful; see the notes after them.", "structure": {"cell": {"a": 15.507, "b": 6.693, "c": 5.851, "beta": 101.83}, "sites": [["Rb", "8f", 0.1156, 0.1251, 0.4953], ["Mn", "4e", 0, 0.5195, 0.25], ["Mn", "8f", 0.1936, 0.3856, 0.0825], ["O", "8f", 0.0614, 0.3297, 0.0419], ["O", "8f", 0.2412, 0.3746, 0.7815]], "relaxed_in": "r²SCAN+U (U = 1.7 eV on Mn)", "starting_structure": "a calculated one from the Materials Project"}, "values": {"anisotropy_constant_MJ_per_m3": 0.036, "anisotropy_energy_meV_per_magnetic_atom": 0.011, "easy_axis": "b", "hard_axis": "[0.08 0 1]", "direction_is_clear_of_the_known_error": false, "orbital_moments_μB": {"spins along b": {"Mn1": 0.001}, "spins along [1 0 −0.04]": {"Mn1": 0.002}}}, "ground_state": {"method": "r²SCAN+U", "program": "dft", "energy_above_hull_meV_per_atom": 0, "magnetic_order": "antiferromagnetic"}, "notes_on_the_results": {"notes": ["In the calculated order, spins are opposed in all of the Mn2–Mn2 pairs at 2.83 Å and in all of the Mn1–Mn1 pairs at 2.94 Å. An element's sites are numbered as they come in the structure. The real crystal's pattern can be another.", "Spin–orbit coupling is added to the collinear state by second variation. In r²SCAN the spin moments within atomic spheres are Mn1 ±3.90, Mn2 ±3.87, O1 ±0.05, O2 ±0.05 μB. This calculation leaves out the U, so its moments and gap differ from the ground state's. Without spin–orbit coupling, and on a rough k-mesh, the gap is about 1.1 eV.", "The easiest direction comes out as b. Spins along [1 0 −0.04] cost 0.0112 meV per magnetic atom more, and along [0.08 0 1], the hardest, 0.0971. The barrier between the first two is K = 0.0361 MJ/m³. K is less than semilocal functionals usually miss by in an insulator, so which direction is easier isn't settled.", "In meV per magnetic atom, the energy along [1 0 −0.04] less that along b is made of +0.0091 from spin–orbit coupling in second variation and +0.0020 from the dipolar fields between the atoms (without a sample's shape). Half the change in each element's spin–orbit energy is Rb −0.0001, Mn +0.0081, O +0.0012. That splits what two elements cause together equally between them, and would add up to the first part if second order were exact.", "Orbital moments are means over a site's atoms, projected on orthogonalised (Löwdin) atomic orbitals, in second variation, and positive where parallel to the atom's spin.", "The dipolar part is summed over the spin density of the run without spin–orbit coupling. It leaves out each atom's field on itself, taking an atom to be all the points that lie nearest to it. With touching spheres as the atoms, it would be +0.0019 meV per magnetic atom, in place of +0.0020.", "In its projected form, r²SCAN sees the spin density only along the direction that is being tested, so a tilt of the spins away from that direction has no exchange field. Symmetry lets the spins cant when they lie along some of these directions. The projected form leaves out the energy of that canting, which can exceed the whole anisotropy, and reverse its sign. Second variation in the multicollinear form, which includes canting but can also give an ion a false anisotropy, above all one of spin ½, would make the whole energy along [1 0 −0.04] less that along b +0.0128 meV per magnetic atom, in place of +0.0112.", "The finest k-mesh has 256 points, with a smearing of 0.05 eV. The directions are compared by their free energies at that smearing. The PAW data and the cutoff, of 594 eV, are the defaults of the DFT code.", "The remaining notes are on the crystal's structure and ground state.", "A non-collinear magnetic order, of which none was calculated, is likely to be lower."]}, "run_times": {"this_property": ["r²SCAN single point (18 atoms, 32 k-points, spin-polarised): 27 s on 4 vCPUs (Intel Xeon).", "NumPy and SciPy, dipolar sum over the spin density: 16 s on 4 vCPUs (Intel Xeon).", "r²SCAN single point with force-theorem magnetic anisotropy, continued from the converged state, 3 runs (18 atoms, 32 k-points, spin-polarised): from 90 s to 5.6 min (256-point k-mesh for the non-self-consistent bands) on 4 vCPUs (Intel Xeon), summing to 12 min.", "Together these used 51 vCPU-minutes."]}}